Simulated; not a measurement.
{"material": "Ta(110) on AlN(10−10) (wurtzite structure)", "family": "metal films on ceramics with which they would react", "design": {"metal": "Ta(110)", "substrate": "AlN(10-10)"}, "interface": "Ta(110) on AlN(10−10) (wurtzite structure)", "metal_structure": "bcc", "model": "A clean film on a clean face, at 0 K. It is strained to a common cell with at least six of its atoms to a layer, and never to a smaller one or a multiple of that, even where the two lattices match, so it usually meets the face at many different sites. The work of adhesion is the work to part them, or twice the metal's surface energy if that is less. The contact angle follows from it by the Young–Dupré equation.", "method": "r²SCAN+rVV10 with PAW at 450 eV, in the DFT code. The learned potential PET-MAD searched for the face's reconstruction and the film's placing, and DFT relaxed the lowest that it found, with the ceramic's lower half held and the film's outer layers rigid. There is no dipole correction. Each material's crystal and surface energy, and an insulator's band edges, were calculated once beforehand, and aren't among this design's timed runs.", "check_against_measurements": {"summary": "This method failed its check. On 45 pairs that would react, changes in the work of adhesion were 1.3 J/m² from those of liquid drops, mostly read at second hand, where 0.45 was allowed and predicting none gives 0.94. Under half of the large changes had the right sign. The drops' works were divided by 0.78, for temperature. A real drop lies on the products of its reaction, while this film lies on the unreacted crystal. The angle was not scored, and the height and any barrier are unchecked.", "properties": {}}, "caution": "Some of these results are doubtful; see the notes after them.", "work_of_adhesion_J_per_m2": 3.42, "work_to_part_J_per_m2": 3.42, "work_to_part_before_sides_relax_J_per_m2": 4.97, "work_to_part_by_PET_MAD_J_per_m2": 2.98, "given_back_as_sides_relax_J_per_m2": {"film": 0.82, "ceramic": 0.72}, "contact_angle_degrees": 79, "metal_surface_energy_J_per_m2": 2.86, "ceramic_surface_energy_mean_of_both_faces_J_per_m2": 2.61, "first_layer_above_highest_ceramic_atom_angstrom": 2.2, "first_layer_to_nearest_ceramic_atom": {"Ta–Al": {"least_angstrom": 2.78, "mean_angstrom": 2.88, "film_atoms": 8, "film_atoms_near_the_least": 8, "near_means_within_angstrom": 0.35}, "Ta–N": {"least_angstrom": 2.02, "mean_angstrom": 2.72, "film_atoms": 8, "film_atoms_near_the_least": 4, "near_means_within_angstrom": 0.35}}, "in_the_top_angstrom_of_a_cell_of_the_bare_face": "2 N and 2 Al", "area_angstrom2": 61.7, "film_principal_strains": [0.03, -0.0246], "angle_as_laid_between_film_shortest_in_plane_bond_and_face_shortest_repeat_degrees": 12.9, "k_mesh": [4, 3, 1], "electron_barrier_with_HSE06_edges_eV": 2.66, "ceramic_HSE06_gap_on_its_mesh_eV": 5.63, "barrier_range_over_the_middle_atoms_eV": 0.46, "barrier_definition": "The bulk's HSE06 conduction edge, lined up on the electrostatic potential at the slab's middle atoms, less the slab's r²SCAN+rVV10 Fermi level. The range is the span of those atoms' line-ups. That span is between single sites of a thin, relaxed slab, and isn't the mean's error. In 173 test designs the innermost atoms alone moved the mean by at most about 0.25 eV.", "bulk_HSE06_and_r2SCAN_edges_seconds_on_16_CPUs": 20, "structure_relaxed_by_PET_MAD": {"cell_angstrom": [[3.103, 4.973, 0.0], [-9.309, 4.973, 0.0], [0.0, 0.0, 29.322]], "elements": ["Al", "Al", "Al", "Al", "N", "N", "N", "N", "Al", "Al", "Al", "Al", "N", "N", "N", "N", "Al", "Al", "Al", "Al", "N", "N", "N", "N", "Al", "Al", "Al", "Al", "N", "N", "N", "N", "Al", "Al", "Al", "Al", "N", "N", "N", "N", "Al", "Al", "Al", "Al", "N", "N", "N", "N", "Al", "Al", "Al", "Al", "N", "N", "N", "N", "Al", "Al", "Al", "Al", "N", "N", "N", "N", "Ta", "Ta", "Ta", "Ta", "Ta", "Ta", "Ta", "Ta", "Ta", "Ta", "Ta", "Ta", "Ta", "Ta", "Ta", "Ta", "Ta", "Ta", "Ta", "Ta", "Ta", "Ta", "Ta", "Ta", "Ta", "Ta", "Ta", "Ta", "Ta", "Ta", "Ta", "Ta"], "positions_angstrom": [[0.0, 0.126, 5.695], [-6.206, 5.099, 5.695], [0.0, 5.099, 5.695], [-3.103, 5.099, 5.695], [-6.206, 6.848, 5.5], [-3.103, 6.848, 5.5], [-0.0, 1.876, 5.5], [-3.103, 1.876, 5.5], [-4.654, 7.432, 6.265], [-1.551, 7.432, 6.265], [-7.757, 7.432, 6.265], [-1.551, 2.459, 6.265], [-7.757, 4.358, 6.333], [-4.654, 4.358, 6.333], [1.552, 4.358, 6.333], [-1.551, 4.358, 6.333], [-7.757, 4.988, 8.169], [-4.654, 4.988, 8.169], [1.552, 4.988, 8.169], [-1.551, 4.988, 8.169], [-4.654, 6.874, 8.143], [-1.552, 6.874, 8.143], [-7.757, 6.874, 8.143], [-1.552, 1.901, 8.143], [-6.206, 7.455, 9.022], [-3.103, 7.455, 9.022], [-0.0, 2.483, 9.022], [-3.103, 2.483, 9.022], [-6.206, 9.353, 9.022], [-6.206, 4.38, 9.022], [0.0, 4.38, 9.022], [-3.103, 4.38, 9.022], [-6.213, 9.949, 10.817], [-6.207, 4.98, 10.816], [0.0, 4.979, 10.819], [-3.096, 4.983, 10.815], [-6.207, 6.873, 10.834], [-3.094, 6.877, 10.833], [-0.006, 1.899, 10.834], [-3.099, 1.902, 10.835], [-4.65, 7.469, 11.697], [-4.646, 2.503, 11.706], [1.546, 2.485, 11.708], [-1.552, 2.494, 11.715], [-7.761, 4.386, 11.715], [-4.647, 4.397, 11.717], [1.546, 4.381, 11.73], [-1.549, 4.393, 11.734], [-7.781, 4.947, 13.501], [-4.626, 4.996, 13.491], [1.535, 4.955, 13.518], [-1.537, 5.001, 13.514], [-4.63, 6.878, 13.512], [-1.531, 6.891, 13.53], [-7.78, 6.828, 13.516], [-1.562, 1.872, 13.531], [-6.211, 7.351, 14.415], [-3.085, 7.458, 14.43], [-0.01, 2.43, 14.433], [-3.089, 2.49, 14.45], [-6.226, 9.271, 14.37], [-6.193, 4.41, 14.352], [-0.013, 4.34, 14.395], [-3.086, 4.408, 14.387], [-4.783, 11.74, 16.936], [-3.208, 14.29, 16.396], [-6.27, 14.363, 16.448], [-9.248, 14.539, 16.435], [-12.311, 14.587, 16.368], [-7.804, 11.83, 16.93], [-7.687, 17.033, 16.942], [-10.732, 17.114, 16.943], [-4.644, 9.485, 19.058], [-3.101, 11.977, 19.131], [-5.859, 12.692, 19.186], [-8.59, 13.226, 19.127], [-11.293, 13.787, 19.087], [-4.199, 15.147, 19.112], [-6.9, 15.69, 19.141], [-9.635, 16.234, 19.2], [-5.23, 11.043, 21.492], [-3.678, 13.53, 21.492], [-6.393, 14.151, 21.492], [-9.108, 14.773, 21.492], [-11.823, 15.394, 21.492], [-7.945, 11.665, 21.492], [-7.557, 17.259, 21.492], [-10.272, 17.881, 21.492], [-4.648, 9.489, 23.822], [-3.096, 11.976, 23.822], [-5.812, 12.597, 23.822], [-8.527, 13.219, 23.822], [-11.242, 13.84, 23.822], [-4.26, 15.084, 23.822], [-6.975, 15.705, 23.822], [-9.69, 16.327, 23.822]]}, "structure_relaxed_by_DFT": {"cell_angstrom": [[3.103, 4.973, 0.0], [-9.309, 4.973, 0.0], [0.0, 0.0, 29.322]], "elements": ["Al", "Al", "Al", "Al", "N", "N", "N", "N", "Al", "Al", "Al", "Al", "N", "N", "N", "N", "Al", "Al", "Al", "Al", "N", "N", "N", "N", "Al", "Al", "Al", "Al", "N", "N", "N", "N", "Al", "Al", "Al", "Al", "N", "N", "N", "N", "Al", "Al", "Al", "Al", "N", "N", "N", "N", "Al", "Al", "Al", "Al", "N", "N", "N", "N", "Al", "Al", "Al", "Al", "N", "N", "N", "N", "Ta", "Ta", "Ta", "Ta", "Ta", "Ta", "Ta", "Ta", "Ta", "Ta", "Ta", "Ta", "Ta", "Ta", "Ta", "Ta", "Ta", "Ta", "Ta", "Ta", "Ta", "Ta", "Ta", "Ta", "Ta", "Ta", "Ta", "Ta", "Ta", "Ta", "Ta", "Ta"], "positions_angstrom": [[0.0, 0.126, 5.695], [-6.206, 5.099, 5.695], [0.0, 5.099, 5.695], [-3.103, 5.099, 5.695], [-6.206, 6.848, 5.5], [-3.103, 6.848, 5.5], [0.0, 1.876, 5.5], [-3.103, 1.876, 5.5], [-4.654, 7.432, 6.265], [-1.551, 7.432, 6.265], [-7.757, 7.432, 6.265], [-1.551, 2.459, 6.265], [-7.757, 4.358, 6.333], [-4.654, 4.358, 6.333], [1.552, 4.358, 6.333], [-1.551, 4.358, 6.333], [-7.757, 4.988, 8.169], [-4.654, 4.988, 8.169], [1.552, 4.988, 8.169], [-1.551, 4.988, 8.169], [-4.654, 6.874, 8.143], [-1.552, 6.874, 8.143], [-7.757, 6.874, 8.143], [-1.552, 1.901, 8.143], [-6.206, 7.455, 9.022], [-3.103, 7.455, 9.022], [0.0, 2.483, 9.022], [-3.103, 2.483, 9.022], [-6.206, 9.353, 9.022], [-6.206, 4.38, 9.022], [0.0, 4.38, 9.022], [-3.103, 4.38, 9.022], [-6.213, 9.946, 10.823], [-6.207, 4.979, 10.82], [0.001, 4.976, 10.824], [-3.095, 4.981, 10.819], [-6.208, 6.872, 10.829], [-3.096, 6.876, 10.826], [-0.006, 1.897, 10.827], [-3.101, 1.9, 10.827], [-4.652, 7.467, 11.704], [-4.648, 2.5, 11.71], [1.545, 2.48, 11.718], [-1.553, 2.489, 11.72], [-7.761, 4.383, 11.704], [-4.648, 4.394, 11.705], [1.547, 4.376, 11.721], [-1.55, 4.389, 11.724], [-7.782, 4.942, 13.503], [-4.624, 4.997, 13.489], [1.531, 4.952, 13.522], [-1.538, 4.997, 13.517], [-4.631, 6.874, 13.496], [-1.534, 6.88, 13.505], [-7.779, 6.817, 13.502], [-1.562, 1.86, 13.508], [-6.212, 7.331, 14.433], [-3.08, 7.444, 14.434], [-0.013, 2.412, 14.439], [-3.09, 2.472, 14.445], [-6.225, 9.268, 14.355], [-6.192, 4.402, 14.332], [-0.014, 4.327, 14.375], [-3.089, 4.394, 14.366], [-4.78, 11.683, 16.919], [-3.264, 14.286, 16.373], [-6.309, 14.374, 16.418], [-9.234, 14.522, 16.407], [-12.261, 14.574, 16.343], [-7.824, 11.798, 16.891], [-7.692, 17.01, 16.9], [-10.751, 17.108, 16.917], [-4.649, 9.459, 18.987], [-3.108, 11.954, 19.08], [-5.873, 12.675, 19.136], [-8.579, 13.214, 19.07], [-11.265, 13.808, 19.042], [-4.222, 15.103, 19.062], [-6.907, 15.687, 19.094], [-9.628, 16.228, 19.157], [-5.226, 11.032, 21.397], [-3.674, 13.518, 21.397], [-6.389, 14.14, 21.397], [-9.104, 14.762, 21.397], [-11.819, 15.383, 21.397], [-7.94, 11.654, 21.397], [-7.553, 17.248, 21.397], [-10.268, 17.87, 21.397], [-4.644, 9.478, 23.727], [-3.092, 11.964, 23.727], [-5.807, 12.586, 23.727], [-8.522, 13.208, 23.727], [-11.238, 13.829, 23.727], [-4.256, 15.072, 23.727], [-6.971, 15.694, 23.727], [-9.686, 16.316, 23.727]]}, "notes_on_the_results": {"warnings": ["The first layer's atoms have moved sideways against one another by 0.6 Å in rms, so that layer has turned or rearranged under the rest of the film, and the results are for that structure. In PET-MAD this placing takes 2.98 J/m² to part, against a median of 2.78 for all 16.", "By PET-MAD's energies of known phases, these two would react, by 0.08 eV an atom. This is their contact before any new phase has grown."]}, "run_times": ["search of a film's placings with PET-MAD (96 atoms): 63 s on 16 vCPUs (AMD EPYC).", "r²SCAN+rVV10 relaxation of a slab, 5 runs (32 to 96 atoms): 60 to 296 s each on 16 vCPUs (AMD EPYC, Intel Xeon).", "r²SCAN+rVV10 levels of a slab (96 atoms): 54 s on 16 vCPUs (Intel Xeon)."]}